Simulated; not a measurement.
{"formula": "V2O3F", "space_group": "Imma", "property": "relaxed structure and formation energy", "method": {"name": "r²SCAN+U (U = 1 eV on V)", "program": "dft", "known_error": "On oxides and halides with a U in our tests, it missed measured formation enthalpies by 0.03 eV per atom and volumes by 1% on average. Its competing phases and elements may have used any of our builds. Put on one zero, their energies agreed within 0.13 meV per atom in nine of ten, but about one magnetic run in fifty ended in another state."}, "notes": ["A learned potential took the relaxation's first steps, and DFT finished it. No distortion of lower symmetry was looked for, except any that an order of spins or orbitals brings, so the crystal may be unstable against one.", "The hull is built from a list of measured and predicted phases of these elements, in the same method. Most of those were relaxed by a learned potential and then loosely by DFT, which in a few left the potential's cell as it was.", "The energies of the metals with a U, and of O₂, F₂ and Cl₂, each have a shift that is fitted to measured formation enthalpies.", "In our tests on fluorides of Cr and Co, the method favoured the metal's higher valence by about 0.2 eV per metal atom, which bears on the energy above the hull.", "A label such as V1 counts that element's sites, in the structure's order.", "The formation energy is relative to V's fitted energy, O₂'s fitted energy and F₂'s fitted energy.", "The relaxed crystal is itself among the listed phases, one from the Materials Project.", "In our tests on oxides, the gap in r²SCAN with a U missed measured ones by 0.5 eV on average, and was about as often too wide as too narrow.", "r²SCAN+U can choose the wrong magnetic order, or give one to a crystal that really has none."], "caution": "Some of these results are doubtful; see the notes after them.", "structure": {"cell": {"a": 5.929, "b": 6.29, "c": 6.759}, "sites": [["V", "4c", 0.25, 0.25, 0.25], ["V", "4e", 0, 0.25, 0.7044], ["O", "4e", 0, 0.25, 0.4443], ["O", "8g", 0.25, 0.5566, 0.25], ["F", "4e", 0, 0.25, 0.0477]], "relaxed_in": "r²SCAN+U (U = 1 eV on V)", "before_relaxation": {"source": "a calculated one from the Materials Project", "space_group": "Imma", "cell": {"a": 5.949, "b": 6.279, "c": 6.698}, "sites": [["V", "4c", 0.25, 0.25, 0.25], ["V", "4e", 0, 0.25, 0.7088], ["O", "4e", 0, 0.25, 0.4415], ["O", "8g", 0.25, 0.554, 0.25], ["F", "4e", 0, 0.25, 0.0451]]}}, "values": {"formation_energy_eV_per_atom": -2.67, "energy_above_hull_meV_per_atom": 0, "band_gap_eV": 0.41, "gap_is_direct": false, "least_direct_gap_eV": 0.54, "density_g_per_cm3": 4.45, "volume_Å3_per_atom": 10.5, "magnetic_order": "ferromagnetic", "kind_of_order_is_decided_in_this_method": true, "net_moment_μB_per_formula_unit": 3.0, "dimensions_of_bonding": 3, "is_polar": false, "nearest_neighbours_Å": {"V–O": 1.76, "V–F": 2.02}, "neighbours": {"V1": "4 O (2 at 1.93 and 2 at 1.98 Å) and 2 F at 2.02 Å [VO₄F₂ octahedron, angles 84 to 96°]", "V2": "5 O (1 at 1.76 and 4 at 1.94 Å) and 1 F at 2.32 Å [VO₅F octahedron, uneven bonds, angles 78 to 99°]", "O1": "3 V (1 at 1.76 and 2 at 1.98 Å)", "O2": "3 V (1 at 1.93 and 2 at 1.94 Å)", "F": "3 V (2 at 2.02 and 1 at 2.32 Å, the nearest two 95° apart)"}, "shortest_distances_of_other_pairs_Å": {"V–V": 2.96}, "lowest_mixture_of_other_formulas": [{"formula": "V3O5F", "space_group": "Pmn2_1", "share_of_atoms": 0.75, "formation_energy_eV_per_atom": -2.609, "structure_is_from": "the Materials Project"}, {"formula": "VOF", "space_group": "Pmn2_1", "share_of_atoms": 0.25, "formation_energy_eV_per_atom": -2.847, "structure_is_from": "our own calculations"}], "energy_above_that_mixture_meV_per_atom": -2}, "measured": ["Measured on V2O3F (rutile, P42/mnm): density 4.57 g/cm³ (X-ray density, X-ray cell)."], "notes_on_the_results": {"notes": ["Through its 4 O and 2 F, V1 shares edges with 2 V, and corners with 8 V (V–O/F–V 129 to 133°). Through its 5 O and 1 F, V2 shares edges with 2 V, and corners with 8 V (V–O/F–V 129 to 133°).", "Another structure of this formula, one from the Materials Project in space group Cmcm, is level with the crystal, and its volume is about 3% larger.", "The gap depends on the magnetic order: on the k-points of the final runs in r²SCAN+U, an order with opposed spins at +1.6 meV per V has a gap about 0.8 eV wider than the given order's.", "Occupations of the d shells' natural orbitals, out of 1 for each spin, with U = 1 eV on V: V1, majority 0.98, 0.92, 0.30, 0.19, 0.17 and minority 0.24, 0.17, 0.11, 0.08, 0.06; V2, majority 0.96, 0.34, 0.31, 0.30, 0.29 and minority 0.27, 0.25, 0.17, 0.16, 0.08.", "The electrons with a U may settle in several states, and this is the lowest that a search found in this cell.", "The band gap is indirect, from the zone-boundary point k = (0.5, 0, 0.5) to Γ. Both edges of the gap belong to the majority spin. The least direct gap within one spin lies at a point near k = (0, 0.19, 0). Here k is in the reciprocal axes of the conventional cell."]}, "run_times": {"relaxation_and_ground_state": ["The learned potential PET-OMat, first guess at the structure, which DFT may not use (12 atoms): 9 s on 4 vCPUs (AMD EPYC).", "r²SCAN+U single point, 13 runs (12 atoms): from 8 s (45 k-points, spin-polarised, light settings) to 32 s (192 k-points, spin-polarised, light settings) on 4 vCPUs (AMD EPYC), summing to 3.7 min.", "r²SCAN+U single point, 11 runs (spin-polarised): from 9 s (24 atoms, 96 k-points, light settings) to 32 s (24 atoms, 144 k-points) on 16 vCPUs (AMD EPYC), summing to 2.9 min.", "r²SCAN+U search for the lowest filling of the orbitals, 3 runs (spin-polarised, light settings): from 9 s (12 atoms, 3×3×3 k-mesh) to 3.8 min (24 atoms, 15 k-points) on 4 vCPUs (AMD EPYC), summing to 4.5 min.", "r²SCAN+U relaxation, 5 runs (spin-polarised): from 11 s (12 atoms, 144 k-points, 2 steps) to 60 s (24 atoms, 96 k-points, 12 steps) on 16 vCPUs (AMD EPYC), summing to 2.4 min.", "r²SCAN+U single point, 2 runs (24 atoms, 32 k-points, spin-polarised): 30 to 39 s each on 4 vCPUs.", "r²SCAN+U single point (24 atoms, 192 k-points, spin-polarised): 29 s on 16 vCPUs (AMD EPYC).", "r²SCAN+U relaxation, 2 runs (24 atoms, spin-polarised): 27 s (96 k-points, 3 steps) and 1.7 min (72 k-points, 11 steps) on 16 vCPUs (AMD EPYC).", "r²SCAN+U single point with band energies, 2 runs (12 atoms, 288 k-points, spin-polarised): 11 s (bands at 17 k-points) and 14 s (bands at 177 k-points) on 16 vCPUs (AMD EPYC).", "Together these used 2.9 vCPU-hours."]}}